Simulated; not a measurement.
{"material": "amorphous Sc₀.₈Zn₀.₂O₁.₄ on GaN", "family": "amorphous insulators on GaN and silicon carbide", "design": {"channel": "GaN", "host": "Sc", "guest": "Zn", "share": 0.2, "nitrogen": 0}, "what": "one periodic stack of amorphous Sc₀.₈Zn₀.₂O₁.₄ and GaN(0001), with two interfaces", "formula": "Ga120Sc40Zn10H18N120O79", "method": "Quenched from the melt with the learned potential PET-MAD, and partly relaxed in r²SCAN with the channel's inner planes held. The barriers use this stack's line-up, HSE06 edges for the channel, and dielectric-dependent PBE0 edges for the vibrating glass. The channel is two mirrored halves, whose backs are capped with hydrogen and face each other across a gap.", "check_against_measurements": {"summary": "Barriers for holes were compared with 18 photoemission values from three groups, mostly of simple oxides on GaN. A change of insulator within one group's values was 0.63 eV off, against 1.03 eV for predicting no change, but among the metal oxides alone it was hardly better than predicting no change. Barriers for electrons failed the same check (1.6 eV off, no better than no change), and oxynitrides, the interface's own dipole and the other properties are unchecked.", "properties": {"barrier for holes": {"bar": "missed, with an error in a change of 0.63 eV, where 0.5 was allowed and predicting no change gives 1.03", "least_change_taken_as_resolved": "0.65 eV"}}, "failed": {"barrier for electrons": "an error in a change of 1.63 eV, against a bar of 0.50 and 1.60 for predicting no change"}}, "known_limit": "Against 12 measured cases on GaN and SiC, ten of this method's conduction edges were within about 0.8 eV, as often high as low. MgO's was about 3 eV too low, and that of an oxide of Al and Ti 1.5 eV too high. So a change in the barrier for electrons between insulators was no better than predicting none.", "caveats": ["By our own rule, a cell is partly crystallised if its cations' strongest Bragg peak is over half a perfect crystal's. Glassy ones have 0.15 to 0.4 of it, and some lie between.", "The hybrid's gaps of these glasses can miss those of real films by about 2 eV either way. Silica's is 9.9 eV against a measured 8.9 (Afanas'ev and Stesmans, 2000), and MgO's barriers on GaN are 2.3 eV for holes and 0.1 for electrons, against a measured 1.2 and 2.8 (Supardan and colleagues, 2019)."], "quench_ps": 13.8, "partly_crystallised": false, "strongest_bragg_peak_of_the_cations": 0.391, "barriers_ev": {"electrons": 1.448, "holes": 0.853}, "r2scan_gap_at_one_k_point_ev": 2.072, "largest_force_left_ev_angstrom": 0.115, "structure_from_learned_potential": {"lattice_angstrom": [[9.567, 5.524, 0.0], [-9.567, 5.524, 0.0], [0.0, 0.0, 46.228]], "sites_fractional": [["Ga", 0.0007, 0.498, 0.6078], ["Ga", 0.1667, 0.8313, 0.6065], ["Ga", 0.0017, 0.9984, 0.6073], ["Ga", 0.1671, 0.3305, 0.6072], ["Ga", 0.3339, 0.6654, 0.6079], ["Ga", 0.3325, 0.1648, 0.6074], ["Ga", 0.4996, 0.4979, 0.6068], ["Ga", 0.6668, 0.8318, 0.6066], ["Ga", 0.5008, 0.9974, 0.6057], ["Ga", 0.6678, 0.3329, 0.6066], ["Ga", 0.834, 0.6644, 0.6063], ["Ga", 0.8358, 0.1666, 0.606], ["N", 0.1669, 0.6646, 0.5937], ["N", 0.3343, 0.9995, 0.593], ["N", 0.167, 0.1647, 0.5931], ["N", 0.3329, 0.4977, 0.5935], ["N", 0.5005, 0.8311, 0.5926], ["N", 0.4998, 0.3309, 0.5933], ["N", 0.6669, 0.6647, 0.5931], ["N", 0.8348, 0.9984, 0.5932], ["N", 0.6674, 0.1658, 0.5929], ["N", 0.8343, 0.4984, 0.593], ["N", 0.9995, 0.8316, 0.5929], ["N", 0.0026, 0.3331, 0.5929], ["Ga", 0.1667, 0.6662, 0.5512], ["Ga", 0.3333, 0.0001, 0.5508], ["Ga", 0.1667, 0.1665, 0.5509], ["Ga", 0.3332, 0.4998, 0.5511], ["Ga", 0.4999, 0.8326, 0.5507], ["Ga", 0.4999, 0.333, 0.5509], ["Ga", 0.6666, 0.6663, 0.5508], ["Ga", 0.8337, 0.9997, 0.5509], ["Ga", 0.6669, 0.1667, 0.5506], ["Ga", 0.8338, 0.4998, 0.5508], ["Ga", 0.0, 0.8333, 0.5508], ["Ga", 0.0007, 0.3337, 0.5508], ["N", 0.0, 0.5, 0.5369], ["N", 0.1667, 0.8333, 0.5369], ["N", 0.0, 0.0, 0.5369], ["N", 0.1667, 0.3333, 0.5369], ["N", 0.3333, 0.6667, 0.5369], ["N", 0.3333, 0.1667, 0.5369], ["N", 0.5, 0.5, 0.5369], ["N", 0.6667, 0.8333, 0.5369], ["N", 0.5, 0.0, 0.5369], ["N", 0.6667, 0.3333, 0.5369], ["N", 0.8333, 0.6667, 0.5369], ["N", 0.8333, 0.1667, 0.5369], ["Ga", 0.0, 0.5, 0.4946], ["Ga", 0.1667, 0.8333, 0.4946], ["Ga", 0.0, 0.0, 0.4946], ["Ga", 0.1667, 0.3333, 0.4946], ["Ga", 0.3333, 0.6667, 0.4946], ["Ga", 0.3333, 0.1667, 0.4946], ["Ga", 0.5, 0.5, 0.4946], ["Ga", 0.6667, 0.8333, 0.4946], ["Ga", 0.5, 0.0, 0.4946], ["Ga", 0.6667, 0.3333, 0.4946], ["Ga", 0.8333, 0.6667, 0.4946], ["Ga", 0.8333, 0.1667, 0.4946], ["N", 0.1667, 0.6667, 0.4807], ["N", 0.3333, 1.0, 0.4807], ["N", 0.1667, 0.1667, 0.4807], ["N", 0.3333, 0.5, 0.4807], ["N", 0.5, 0.8333, 0.4807], ["N", 0.5, 0.3333, 0.4807], ["N", 0.6667, 0.6667, 0.4807], ["N", 0.8333, 1.0, 0.4807], ["N", 0.6667, 0.1667, 0.4807], ["N", 0.8333, 0.5, 0.4807], ["N", 0.0, 0.8333, 0.4807], ["N", 1.0, 0.3333, 0.4807], ["Ga", 0.1667, 0.6667, 0.4384], ["Ga", 0.3333, 1.0, 0.4384], ["Ga", 0.1667, 0.1667, 0.4384], ["Ga", 0.3333, 0.5, 0.4384], ["Ga", 0.5, 0.8333, 0.4384], ["Ga", 0.5, 0.3333, 0.4384], ["Ga", 0.6667, 0.6667, 0.4384], ["Ga", 0.8333, 1.0, 0.4384], ["Ga", 0.6667, 0.1667, 0.4384], ["Ga", 0.8333, 0.5, 0.4384], ["Ga", 0.0, 0.8333, 0.4384], ["Ga", 1.0, 0.3333, 0.4384], ["N", 0.0, 0.5, 0.4245], ["N", 0.1667, 0.8333, 0.4245], ["N", 0.0, 0.0, 0.4245], ["N", 0.1667, 0.3333, 0.4245], ["N", 0.3333, 0.6667, 0.4245], ["N", 0.3333, 0.1667, 0.4245], ["N", 0.5, 0.5, 0.4245], ["N", 0.6667, 0.8333, 0.4245], ["N", 0.5, 0.0, 0.4245], ["N", 0.6667, 0.3333, 0.4245], ["N", 0.8333, 0.6667, 0.4245], ["N", 0.8333, 0.1667, 0.4245], ["Ga", 0.0, 0.5, 0.3822], ["Ga", 0.1667, 0.8333, 0.3822], ["Ga", 0.0, 0.0, 0.3822], ["Ga", 0.1667, 0.3333, 0.3822], ["Ga", 0.3333, 0.6667, 0.3822], ["Ga", 0.3333, 0.1667, 0.3822], ["Ga", 0.5, 0.5, 0.3822], ["Ga", 0.6667, 0.8333, 0.3822], ["Ga", 0.5, 0.0, 0.3822], ["Ga", 0.6667, 0.3333, 0.3822], ["Ga", 0.8333, 0.6667, 0.3822], ["Ga", 0.8333, 0.1667, 0.3822], ["N", 0.1667, 0.6667, 0.3684], ["N", 0.3333, 1.0, 0.3684], ["N", 0.1667, 0.1667, 0.3684], ["N", 0.3333, 0.5, 0.3684], ["N", 0.5, 0.8333, 0.3684], ["N", 0.5, 0.3333, 0.3684], ["N", 0.6667, 0.6667, 0.3684], ["N", 0.8333, 1.0, 0.3684], ["N", 0.6667, 0.1667, 0.3684], ["N", 0.8333, 0.5, 0.3684], ["N", 0.0, 0.8333, 0.3684], ["N", 1.0, 0.3333, 0.3684], ["H", 0.3333, 1.0, 0.3463], ["H", 0.1667, 0.1667, 0.3463], ["H", 0.3333, 0.5, 0.3463], ["H", 0.5, 0.8333, 0.3463], ["H", 0.6667, 0.6667, 0.3463], ["H", 0.6667, 0.1667, 0.3463], ["H", 0.8333, 0.5, 0.3463], ["H", 0.0, 0.8333, 0.3463], ["H", 1.0, 0.3333, 0.3463], ["Ga", 0.0007, 0.5052, 0.0018], ["Ga", 0.1688, 0.8359, 0.9998], ["Ga", 0.0041, 0.0025, 0.9988], ["Ga", 0.1696, 0.3346, 0.0015], ["Ga", 0.3346, 0.6694, 0.0004], ["Ga", 0.3359, 0.1681, 0.0002], ["Ga", 0.5027, 0.5037, 0.9998], ["Ga", 0.6657, 0.8338, 0.9991], ["Ga", 0.5003, 0.0003, 0.9984], ["Ga", 0.6674, 0.3391, 0.9976], ["Ga", 0.8331, 0.6694, 0.9996], ["Ga", 0.8339, 0.1682, 0.0073], ["N", 0.1694, 0.6705, 0.0147], ["N", 0.3358, 0.0021, 0.0138], ["N", 0.168, 0.1671, 0.0141], ["N", 0.336, 0.5031, 0.0143], ["N", 0.5022, 0.8369, 0.0137], ["N", 0.5014, 0.336, 0.0136], ["N", 0.6675, 0.6692, 0.0139], ["N", 0.8349, 0.0008, 0.0134], ["N", 0.6667, 0.1705, 0.0127], ["N", 0.8316, 0.5015, 0.0138], ["N", 0.0006, 0.8347, 0.0136], ["N", 0.0014, 0.3356, 0.0143], ["Ga", 0.1678, 0.6681, 0.0565], ["Ga", 0.3334, 0.0001, 0.0559], ["Ga", 0.167, 0.1661, 0.0561], ["Ga", 0.3347, 0.5011, 0.0563], ["Ga", 0.5004, 0.8339, 0.0558], ["Ga", 0.5001, 0.3339, 0.0558], ["Ga", 0.6668, 0.6666, 0.056], ["Ga", 0.8336, 0.9978, 0.0566], ["Ga", 0.6643, 0.1672, 0.0563], ["Ga", 0.8323, 0.5001, 0.0559], ["Ga", 0.0002, 0.8331, 0.0558], ["Ga", 0.0019, 0.3353, 0.0573], ["N", 0.0, 0.5, 0.07], ["N", 0.1667, 0.8333, 0.07], ["N", 0.0, 0.0, 0.07], ["N", 0.1667, 0.3333, 0.07], ["N", 0.3333, 0.6667, 0.07], ["N", 0.3333, 0.1667, 0.07], ["N", 0.5, 0.5, 0.07], ["N", 0.6667, 0.8333, 0.07], ["N", 0.5, 0.0, 0.07], ["N", 0.6667, 0.3333, 0.07], ["N", 0.8333, 0.6667, 0.07], ["N", 0.8333, 0.1667, 0.07], ["Ga", 0.0, 0.5, 0.1124], ["Ga", 0.1667, 0.8333, 0.1124], ["Ga", 0.0, 0.0, 0.1124], ["Ga", 0.1667, 0.3333, 0.1124], ["Ga", 0.3333, 0.6667, 0.1124], ["Ga", 0.3333, 0.1667, 0.1124], ["Ga", 0.5, 0.5, 0.1124], ["Ga", 0.6667, 0.8333, 0.1124], ["Ga", 0.5, 0.0, 0.1124], ["Ga", 0.6667, 0.3333, 0.1124], ["Ga", 0.8333, 0.6667, 0.1124], ["Ga", 0.8333, 0.1667, 0.1124], ["N", 0.1667, 0.6667, 0.1262], ["N", 0.3333, 1.0, 0.1262], ["N", 0.1667, 0.1667, 0.1262], ["N", 0.3333, 0.5, 0.1262], ["N", 0.5, 0.8333, 0.1262], ["N", 0.5, 0.3333, 0.1262], ["N", 0.6667, 0.6667, 0.1262], ["N", 0.8333, 1.0, 0.1262], ["N", 0.6667, 0.1667, 0.1262], ["N", 0.8333, 0.5, 0.1262], ["N", 0.0, 0.8333, 0.1262], ["N", 1.0, 0.3333, 0.1262], ["Ga", 0.1667, 0.6667, 0.1685], ["Ga", 0.3333, 1.0, 0.1685], ["Ga", 0.1667, 0.1667, 0.1685], ["Ga", 0.3333, 0.5, 0.1685], ["Ga", 0.5, 0.8333, 0.1685], ["Ga", 0.5, 0.3333, 0.1685], ["Ga", 0.6667, 0.6667, 0.1685], ["Ga", 0.8333, 1.0, 0.1685], ["Ga", 0.6667, 0.1667, 0.1685], ["Ga", 0.8333, 0.5, 0.1685], ["Ga", 0.0, 0.8333, 0.1685], ["Ga", 1.0, 0.3333, 0.1685], ["N", 0.0, 0.5, 0.1824], ["N", 0.1667, 0.8333, 0.1824], ["N", 0.0, 0.0, 0.1824], ["N", 0.1667, 0.3333, 0.1824], ["N", 0.3333, 0.6667, 0.1824], ["N", 0.3333, 0.1667, 0.1824], ["N", 0.5, 0.5, 0.1824], ["N", 0.6667, 0.8333, 0.1824], ["N", 0.5, 0.0, 0.1824], ["N", 0.6667, 0.3333, 0.1824], ["N", 0.8333, 0.6667, 0.1824], ["N", 0.8333, 0.1667, 0.1824], ["Ga", 0.0, 0.5, 0.2247], ["Ga", 0.1667, 0.8333, 0.2247], ["Ga", 0.0, 0.0, 0.2247], ["Ga", 0.1667, 0.3333, 0.2247], ["Ga", 0.3333, 0.6667, 0.2247], ["Ga", 0.3333, 0.1667, 0.2247], ["Ga", 0.5, 0.5, 0.2247], ["Ga", 0.6667, 0.8333, 0.2247], ["Ga", 0.5, 0.0, 0.2247], ["Ga", 0.6667, 0.3333, 0.2247], ["Ga", 0.8333, 0.6667, 0.2247], ["Ga", 0.8333, 0.1667, 0.2247], ["N", 0.1667, 0.6667, 0.2386], ["N", 0.3333, 1.0, 0.2386], ["N", 0.1667, 0.1667, 0.2386], ["N", 0.3333, 0.5, 0.2386], ["N", 0.5, 0.8333, 0.2386], ["N", 0.5, 0.3333, 0.2386], ["N", 0.6667, 0.6667, 0.2386], ["N", 0.8333, 1.0, 0.2386], ["N", 0.6667, 0.1667, 0.2386], ["N", 0.8333, 0.5, 0.2386], ["N", 0.0, 0.8333, 0.2386], ["N", 1.0, 0.3333, 0.2386], ["H", 0.3333, 1.0, 0.2606], ["H", 0.1667, 0.1667, 0.2606], ["H", 0.3333, 0.5, 0.2606], ["H", 0.5, 0.8333, 0.2606], ["H", 0.6667, 0.6667, 0.2606], ["H", 0.6667, 0.1667, 0.2606], ["H", 0.8333, 0.5, 0.2606], ["H", 0.0, 0.8333, 0.2606], ["H", 1.0, 0.3333, 0.2606], ["O", 0.8124, 0.7287, 0.8575], ["Sc", 0.0084, 0.3345, 0.6723], ["Sc", 0.6727, 0.1609, 0.6688], ["O", 0.3503, 0.6682, 0.6472], ["Sc", 0.8407, 0.4965, 0.6726], ["Sc", 0.3321, 0.3375, 0.9394], ["O", 0.0024, 0.8204, 0.7528], ["O", 0.1717, 0.9891, 0.6953], ["O", 0.4397, 0.7724, 0.9053], ["Sc", 0.1458, 0.4868, 0.9391], ["Sc", 0.3499, 0.3799, 0.8762], ["O", 0.1476, 0.1341, 0.7435], ["O", 0.6678, 0.8265, 0.9596], ["O", 0.5028, 0.1595, 0.6896], ["O", 0.3255, 0.4927, 0.9127], ["O", 0.1724, 0.4822, 0.6961], ["O", 0.4791, 0.7616, 0.7493], ["Zn", 0.5792, 0.2923, 0.8764], ["O", 0.5057, 0.5076, 0.959], ["Sc", 0.8357, 0.8632, 0.9343], ["Sc", 0.1769, 0.0137, 0.9328], ["O", 0.3065, 0.7586, 0.8485], ["Sc", 0.3548, 0.8308, 0.7672], ["Sc", 0.0031, 0.8246, 0.6712], ["O", 0.337, 0.1722, 0.9598], ["O", 0.6587, 0.66, 0.749], ["O", 0.8369, 0.1671, 0.6459], ["Zn", 0.843, 0.3452, 0.7396], ["Zn", 0.672, 0.4891, 0.7377], ["O", 0.7026, 0.7494, 0.8108], ["Sc", 0.6698, 0.664, 0.6708], ["O", 0.4383, 0.0794, 0.8243], ["O", 0.1985, 0.8134, 0.7931], ["O", 0.1329, 0.3107, 0.8005], ["Sc", 0.4776, 0.9247, 0.8352], ["O", 0.9974, 0.6614, 0.6941], ["Sc", 0.8184, 0.0993, 0.7258], ["O", 0.3377, 0.6727, 0.9604], ["O", 0.4983, 0.0058, 0.9587], ["O", 0.8457, 0.5352, 0.9098], ["Sc", 0.0298, 0.1306, 0.7757], ["O", 0.007, 0.9974, 0.6477], ["Zn", 0.8362, 0.9947, 0.6669], ["Zn", 0.3278, 0.4984, 0.6683], ["Sc", 0.0004, 0.6673, 0.9375], ["O", 0.1742, 0.6456, 0.7468], ["O", 0.333, 0.4508, 0.7616], ["Sc", 0.8821, 0.4059, 0.8834], ["O", 0.34, 0.0071, 0.9145], ["O", 0.5041, 0.4935, 0.647], ["O", 0.9782, 0.2773, 0.7515], ["O", 0.6759, 0.0034, 0.6931], ["O", 0.1987, 0.1934, 0.9097], ["O", 0.0968, 0.8601, 0.8463], ["O", 0.8534, 0.0189, 0.907], ["Sc", 0.4701, 0.6007, 0.7329], ["Sc", 0.4976, 0.3311, 0.672], ["O", 0.005, 0.999, 0.9593], ["Sc", 0.696, 0.5322, 0.8292], ["O", 0.3732, 0.0115, 0.753], ["O", 0.1668, 0.8458, 0.646], ["O", 0.0505, 0.5405, 0.8603], ["Sc", 0.9084, 0.8229, 0.8188], ["Sc", 0.7527, 0.0858, 0.8815], ["O", 0.9066, 0.6449, 0.8096], ["O", 0.8358, 0.6605, 0.6471], ["O", 0.9816, 0.1538, 0.6937], ["Sc", 0.4909, 0.2062, 0.7861], ["Zn", 0.027, 0.1941, 0.9107], ["O", 0.2384, 0.4516, 0.8552], ["Zn", 0.8416, 0.8102, 0.7342], ["Sc", 0.1435, 0.4496, 0.7664], ["O", 0.1629, 0.6601, 0.915], ["Sc", 0.1593, 0.1627, 0.6756], ["O", 0.6688, 0.3317, 0.6472], ["Sc", 0.1727, 0.6573, 0.7021], ["Sc", 0.0587, 0.3841, 0.8336], ["O", 0.6344, 0.9176, 0.8579], ["Sc", 0.1167, 0.6963, 0.8287], ["Sc", 0.4991, 0.6769, 0.9343], ["O", 0.3296, 0.1645, 0.648], ["O", 0.1779, 0.345, 0.962], ["Sc", 0.2595, 0.6213, 0.8802], ["O", 0.3448, 0.8409, 0.6948], ["O", 0.836, 0.8242, 0.6932], ["O", 0.3051, 0.2375, 0.8457], ["O", 0.4971, 0.3445, 0.9081], ["O", 0.9847, 0.4786, 0.6474], ["O", 0.8896, 0.2454, 0.8574], ["O", 0.5027, 0.9927, 0.6463], ["Sc", 0.4991, 0.8258, 0.6724], ["O", 0.8345, 0.3218, 0.6953], ["O", 0.1649, 0.3213, 0.6478], ["Sc", 0.6406, 0.7318, 0.8667], ["O", 0.503, 0.6584, 0.6919], ["O", 0.6919, 0.156, 0.7472], ["O", 0.5478, 0.3946, 0.8034], ["O", 0.7323, 0.409, 0.8538], ["O", 0.6504, 0.3409, 0.958], ["O", 0.0041, 0.8412, 0.9159], ["Sc", 0.332, 0.988, 0.6695], ["Sc", 0.347, 0.36, 0.8086], ["O", 0.667, 0.4963, 0.694], ["O", 0.5139, 0.8818, 0.7969], ["Zn", 0.9766, 0.7781, 0.8786], ["O", 0.038, 0.0178, 0.8086], ["O", 0.3031, 0.1797, 0.7904], ["O", 0.5243, 0.5312, 0.8544], ["O", 0.8397, 0.5015, 0.7523], ["O", 0.3367, 0.3268, 0.6957], ["O", 0.6562, 0.1902, 0.8985], ["Zn", 0.3322, 0.2964, 0.7377], ["Sc", 0.234, 0.0507, 0.8263], ["O", 0.8287, 0.6675, 0.9593], ["Sc", 0.1807, 0.9784, 0.7391], ["Sc", 0.6758, 0.5097, 0.9321], ["Sc", 0.6445, 0.8222, 0.7778], ["O", 0.6687, 0.8284, 0.6469], ["O", 0.8278, 0.9713, 0.7573], ["Zn", 0.5319, 0.1394, 0.7287], ["Sc", 0.0079, 0.6544, 0.7703], ["Sc", 0.3393, 0.8397, 0.9329], ["O", 0.0121, 0.5196, 0.9627], ["Sc", 0.5172, 0.1645, 0.9332], ["O", 0.0024, 0.3528, 0.9114], ["O", 0.6655, 0.6897, 0.9104], ["O", 0.5116, 0.3025, 0.7456], ["O", 0.0782, 0.5222, 0.8003], ["O", 0.1722, 0.8405, 0.9596]]}, "structure_after_r2scan": {"lattice_angstrom": [[9.567, 5.524, 0.0], [-9.567, 5.524, 0.0], [0.0, 0.0, 46.228]], "sites_fractional": [["Ga", 0.0004, 0.4994, 0.6075], ["Ga", 0.1668, 0.8335, 0.6069], ["Ga", 0.0016, 0.0003, 0.6073], ["Ga", 0.1675, 0.3325, 0.6073], ["Ga", 0.3344, 0.6668, 0.6075], ["Ga", 0.3325, 0.1665, 0.6077], ["Ga", 0.4997, 0.4997, 0.6072], ["Ga", 0.6667, 0.8331, 0.6066], ["Ga", 0.5005, 0.9993, 0.6059], ["Ga", 0.6676, 0.3344, 0.6069], ["Ga", 0.8336, 0.6662, 0.6065], ["Ga", 0.8355, 0.1683, 0.6063], ["N", 0.167, 0.6666, 0.5937], ["N", 0.3342, 0.0013, 0.5932], ["N", 0.1673, 0.1665, 0.5933], ["N", 0.3333, 0.4989, 0.5934], ["N", 0.5009, 0.8336, 0.5927], ["N", 0.4997, 0.3326, 0.5935], ["N", 0.6667, 0.666, 0.5932], ["N", 0.8347, 0.0001, 0.5933], ["N", 0.6675, 0.1676, 0.593], ["N", 0.834, 0.5001, 0.5931], ["N", 0.9995, 0.8332, 0.5931], ["N", 0.0027, 0.3344, 0.593], ["Ga", 0.1667, 0.6666, 0.5513], ["Ga", 0.3334, 0.0005, 0.551], ["Ga", 0.1668, 0.1668, 0.5511], ["Ga", 0.3332, 0.4998, 0.5512], ["Ga", 0.5, 0.8332, 0.5508], ["Ga", 0.4998, 0.3331, 0.5512], ["Ga", 0.6666, 0.6665, 0.551], ["Ga", 0.8337, 1.0, 0.551], ["Ga", 0.6668, 0.167, 0.5508], ["Ga", 0.8336, 0.5001, 0.5509], ["Ga", 0.9999, 0.8334, 0.551], ["Ga", 0.0008, 0.3338, 0.551], ["N", 0.0, 0.5, 0.5369], ["N", 0.1667, 0.8333, 0.5369], ["N", 0.0, 0.0, 0.5369], ["N", 0.1667, 0.3333, 0.5369], ["N", 0.3333, 0.6667, 0.5369], ["N", 0.3333, 0.1667, 0.5369], ["N", 0.5, 0.5, 0.5369], ["N", 0.6667, 0.8333, 0.5369], ["N", 0.5, 0.0, 0.5369], ["N", 0.6667, 0.3333, 0.5369], ["N", 0.8333, 0.6667, 0.5369], ["N", 0.8333, 0.1667, 0.5369], ["Ga", 0.0, 0.5, 0.4946], ["Ga", 0.1667, 0.8333, 0.4946], ["Ga", 0.0, 0.0, 0.4946], ["Ga", 0.1667, 0.3333, 0.4946], ["Ga", 0.3333, 0.6667, 0.4946], ["Ga", 0.3333, 0.1667, 0.4946], ["Ga", 0.5, 0.5, 0.4946], ["Ga", 0.6667, 0.8333, 0.4946], ["Ga", 0.5, 0.0, 0.4946], ["Ga", 0.6667, 0.3333, 0.4946], ["Ga", 0.8333, 0.6667, 0.4946], ["Ga", 0.8333, 0.1667, 0.4946], ["N", 0.1667, 0.6667, 0.4807], ["N", 0.3333, 1.0, 0.4807], ["N", 0.1667, 0.1667, 0.4807], ["N", 0.3333, 0.5, 0.4807], ["N", 0.5, 0.8333, 0.4807], ["N", 0.5, 0.3333, 0.4807], ["N", 0.6667, 0.6667, 0.4807], ["N", 0.8333, 1.0, 0.4807], ["N", 0.6667, 0.1667, 0.4807], ["N", 0.8333, 0.5, 0.4807], ["N", 0.0, 0.8333, 0.4807], ["N", 1.0, 0.3333, 0.4807], ["Ga", 0.1667, 0.6667, 0.4384], ["Ga", 0.3333, 1.0, 0.4384], ["Ga", 0.1667, 0.1667, 0.4384], ["Ga", 0.3333, 0.5, 0.4384], ["Ga", 0.5, 0.8333, 0.4384], ["Ga", 0.5, 0.3333, 0.4384], ["Ga", 0.6667, 0.6667, 0.4384], ["Ga", 0.8333, 1.0, 0.4384], ["Ga", 0.6667, 0.1667, 0.4384], ["Ga", 0.8333, 0.5, 0.4384], ["Ga", 0.0, 0.8333, 0.4384], ["Ga", 1.0, 0.3333, 0.4384], ["N", 0.0, 0.5, 0.4245], ["N", 0.1667, 0.8333, 0.4245], ["N", 0.0, 0.0, 0.4245], ["N", 0.1667, 0.3333, 0.4245], ["N", 0.3333, 0.6667, 0.4245], ["N", 0.3333, 0.1667, 0.4245], ["N", 0.5, 0.5, 0.4245], ["N", 0.6667, 0.8333, 0.4245], ["N", 0.5, 0.0, 0.4245], ["N", 0.6667, 0.3333, 0.4245], ["N", 0.8333, 0.6667, 0.4245], ["N", 0.8333, 0.1667, 0.4245], ["Ga", 0.0, 0.5, 0.3822], ["Ga", 0.1667, 0.8333, 0.3822], ["Ga", 0.0, 0.0, 0.3822], ["Ga", 0.1667, 0.3333, 0.3822], ["Ga", 0.3333, 0.6667, 0.3822], ["Ga", 0.3333, 0.1667, 0.3822], ["Ga", 0.5, 0.5, 0.3822], ["Ga", 0.6667, 0.8333, 0.3822], ["Ga", 0.5, 0.0, 0.3822], ["Ga", 0.6667, 0.3333, 0.3822], ["Ga", 0.8333, 0.6667, 0.3822], ["Ga", 0.8333, 0.1667, 0.3822], ["N", 0.1667, 0.6667, 0.3684], ["N", 0.3333, 1.0, 0.3684], ["N", 0.1667, 0.1667, 0.3684], ["N", 0.3333, 0.5, 0.3684], ["N", 0.5, 0.8333, 0.3684], ["N", 0.5, 0.3333, 0.3684], ["N", 0.6667, 0.6667, 0.3684], ["N", 0.8333, 1.0, 0.3684], ["N", 0.6667, 0.1667, 0.3684], ["N", 0.8333, 0.5, 0.3684], ["N", 0.0, 0.8333, 0.3684], ["N", 1.0, 0.3333, 0.3684], ["H", 0.3333, 1.0, 0.3463], ["H", 0.1667, 0.1667, 0.3463], ["H", 0.3333, 0.5, 0.3463], ["H", 0.5, 0.8333, 0.3463], ["H", 0.6667, 0.6667, 0.3463], ["H", 0.6667, 0.1667, 0.3463], ["H", 0.8333, 0.5, 0.3463], ["H", 0.0, 0.8333, 0.3463], ["H", 1.0, 0.3333, 0.3463], ["Ga", 0.9992, 0.5016, 0.0003], ["Ga", 0.1673, 0.8329, 0.9996], ["Ga", 0.0014, 0.0023, 0.9989], ["Ga", 0.1683, 0.3336, 0.0005], ["Ga", 0.3326, 0.6677, 0.0005], ["Ga", 0.3351, 0.1662, 0.9997], ["Ga", 0.4995, 0.4995, 0.9996], ["Ga", 0.6623, 0.8306, 0.0002], ["Ga", 0.4995, 0.999, 0.9978], ["Ga", 0.6648, 0.3362, 0.9973], ["Ga", 0.8312, 0.666, 0.9996], ["Ga", 0.8325, 0.167, 0.0069], ["N", 0.166, 0.6669, 0.0144], ["N", 0.3345, 0.9998, 0.0135], ["N", 0.1673, 0.1662, 0.0137], ["N", 0.3339, 0.501, 0.0141], ["N", 0.4999, 0.836, 0.0141], ["N", 0.4997, 0.3335, 0.0137], ["N", 0.6655, 0.6655, 0.0141], ["N", 0.8326, 0.9992, 0.0137], ["N", 0.6653, 0.1688, 0.0127], ["N", 0.8308, 0.4987, 0.0134], ["N", 0.9996, 0.8341, 0.0131], ["N", 0.0006, 0.334, 0.0141], ["Ga", 0.1671, 0.6674, 0.0562], ["Ga", 0.3333, 0.9998, 0.0556], ["Ga", 0.1671, 0.1663, 0.0559], ["Ga", 0.3343, 0.5007, 0.056], ["Ga", 0.4998, 0.834, 0.0559], ["Ga", 0.4999, 0.3336, 0.0557], ["Ga", 0.6664, 0.6658, 0.056], ["Ga", 0.8334, 0.998, 0.0566], ["Ga", 0.6639, 0.167, 0.0561], ["Ga", 0.8324, 0.4997, 0.0556], ["Ga", 0.0001, 0.8331, 0.0555], ["Ga", 0.002, 0.3353, 0.0569], ["N", 0.0, 0.5, 0.07], ["N", 0.1667, 0.8333, 0.07], ["N", 0.0, 0.0, 0.07], ["N", 0.1667, 0.3333, 0.07], ["N", 0.3333, 0.6667, 0.07], ["N", 0.3333, 0.1667, 0.07], ["N", 0.5, 0.5, 0.07], ["N", 0.6667, 0.8333, 0.07], ["N", 0.5, 0.0, 0.07], ["N", 0.6667, 0.3333, 0.07], ["N", 0.8333, 0.6667, 0.07], ["N", 0.8333, 0.1667, 0.07], ["Ga", 0.0, 0.5, 0.1124], ["Ga", 0.1667, 0.8333, 0.1124], ["Ga", 0.0, 0.0, 0.1124], ["Ga", 0.1667, 0.3333, 0.1124], ["Ga", 0.3333, 0.6667, 0.1124], ["Ga", 0.3333, 0.1667, 0.1124], ["Ga", 0.5, 0.5, 0.1124], ["Ga", 0.6667, 0.8333, 0.1124], ["Ga", 0.5, 0.0, 0.1124], ["Ga", 0.6667, 0.3333, 0.1124], ["Ga", 0.8333, 0.6667, 0.1124], ["Ga", 0.8333, 0.1667, 0.1124], ["N", 0.1667, 0.6667, 0.1262], ["N", 0.3333, 1.0, 0.1262], ["N", 0.1667, 0.1667, 0.1262], ["N", 0.3333, 0.5, 0.1262], ["N", 0.5, 0.8333, 0.1262], ["N", 0.5, 0.3333, 0.1262], ["N", 0.6667, 0.6667, 0.1262], ["N", 0.8333, 1.0, 0.1262], ["N", 0.6667, 0.1667, 0.1262], ["N", 0.8333, 0.5, 0.1262], ["N", 0.0, 0.8333, 0.1262], ["N", 1.0, 0.3333, 0.1262], ["Ga", 0.1667, 0.6667, 0.1685], ["Ga", 0.3333, 1.0, 0.1685], ["Ga", 0.1667, 0.1667, 0.1685], ["Ga", 0.3333, 0.5, 0.1685], ["Ga", 0.5, 0.8333, 0.1685], ["Ga", 0.5, 0.3333, 0.1685], ["Ga", 0.6667, 0.6667, 0.1685], ["Ga", 0.8333, 1.0, 0.1685], ["Ga", 0.6667, 0.1667, 0.1685], ["Ga", 0.8333, 0.5, 0.1685], ["Ga", 0.0, 0.8333, 0.1685], ["Ga", 1.0, 0.3333, 0.1685], ["N", 0.0, 0.5, 0.1824], ["N", 0.1667, 0.8333, 0.1824], ["N", 0.0, 0.0, 0.1824], ["N", 0.1667, 0.3333, 0.1824], ["N", 0.3333, 0.6667, 0.1824], ["N", 0.3333, 0.1667, 0.1824], ["N", 0.5, 0.5, 0.1824], ["N", 0.6667, 0.8333, 0.1824], ["N", 0.5, 0.0, 0.1824], ["N", 0.6667, 0.3333, 0.1824], ["N", 0.8333, 0.6667, 0.1824], ["N", 0.8333, 0.1667, 0.1824], ["Ga", 0.0, 0.5, 0.2247], ["Ga", 0.1667, 0.8333, 0.2247], ["Ga", 0.0, 0.0, 0.2247], ["Ga", 0.1667, 0.3333, 0.2247], ["Ga", 0.3333, 0.6667, 0.2247], ["Ga", 0.3333, 0.1667, 0.2247], ["Ga", 0.5, 0.5, 0.2247], ["Ga", 0.6667, 0.8333, 0.2247], ["Ga", 0.5, 0.0, 0.2247], ["Ga", 0.6667, 0.3333, 0.2247], ["Ga", 0.8333, 0.6667, 0.2247], ["Ga", 0.8333, 0.1667, 0.2247], ["N", 0.1667, 0.6667, 0.2386], ["N", 0.3333, 1.0, 0.2386], ["N", 0.1667, 0.1667, 0.2386], ["N", 0.3333, 0.5, 0.2386], ["N", 0.5, 0.8333, 0.2386], ["N", 0.5, 0.3333, 0.2386], ["N", 0.6667, 0.6667, 0.2386], ["N", 0.8333, 1.0, 0.2386], ["N", 0.6667, 0.1667, 0.2386], ["N", 0.8333, 0.5, 0.2386], ["N", 0.0, 0.8333, 0.2386], ["N", 1.0, 0.3333, 0.2386], ["H", 0.3333, 1.0, 0.2606], ["H", 0.1667, 0.1667, 0.2606], ["H", 0.3333, 0.5, 0.2606], ["H", 0.5, 0.8333, 0.2606], ["H", 0.6667, 0.6667, 0.2606], ["H", 0.6667, 0.1667, 0.2606], ["H", 0.8333, 0.5, 0.2606], ["H", 0.0, 0.8333, 0.2606], ["H", 1.0, 0.3333, 0.2606], ["O", 0.8139, 0.7894, 0.8572], ["Sc", 0.0107, 0.3419, 0.6723], ["Sc", 0.6703, 0.1652, 0.6693], ["O", 0.353, 0.6713, 0.6465], ["Sc", 0.8406, 0.5008, 0.6725], ["Sc", 0.3214, 0.3217, 0.9369], ["O", 0.9904, 0.8283, 0.7556], ["O", 0.1666, 0.993, 0.6955], ["O", 0.4518, 0.7684, 0.9049], ["Sc", 0.115, 0.4496, 0.9343], ["Sc", 0.3782, 0.4286, 0.8754], ["O", 0.1498, 0.1457, 0.7454], ["O", 0.6583, 0.8154, 0.9611], ["O", 0.503, 0.1652, 0.6909], ["O", 0.3094, 0.4812, 0.9124], ["O", 0.1733, 0.4924, 0.6965], ["O", 0.4725, 0.7736, 0.7529], ["Zn", 0.5384, 0.2614, 0.8676], ["O", 0.4936, 0.4936, 0.9591], ["Sc", 0.8225, 0.8375, 0.937], ["Sc", 0.1781, 0.0015, 0.9337], ["O", 0.3118, 0.7931, 0.8504], ["Sc", 0.3489, 0.8476, 0.7696], ["Sc", 0.0017, 0.8295, 0.6712], ["O", 0.335, 0.1651, 0.9595], ["O", 0.6541, 0.6688, 0.7469], ["O", 0.8357, 0.1718, 0.646], ["Zn", 0.8357, 0.3538, 0.7401], ["Zn", 0.6748, 0.5059, 0.7375], ["O", 0.716, 0.7764, 0.8059], ["Sc", 0.6684, 0.6683, 0.6718], ["O", 0.46, 0.1335, 0.8329], ["O", 0.1962, 0.8367, 0.7951], ["O", 0.1209, 0.3299, 0.8002], ["Sc", 0.4896, 0.9617, 0.8386], ["O", 0.9951, 0.666, 0.6941], ["Sc", 0.8185, 0.1145, 0.7241], ["O", 0.3413, 0.6769, 0.961], ["O", 0.4998, 0.0054, 0.9581], ["O", 0.8374, 0.5272, 0.9104], ["Sc", 0.0237, 0.1502, 0.7745], ["O", 0.0061, 0.0021, 0.6476], ["Zn", 0.8356, 0.9985, 0.6671], ["Zn", 0.3287, 0.5048, 0.669], ["Sc", 0.9982, 0.657, 0.9358], ["O", 0.1683, 0.6611, 0.7482], ["O", 0.3229, 0.4618, 0.7617], ["Sc", 0.844, 0.4281, 0.8749], ["O", 0.34, 0.9981, 0.9141], ["O", 0.5046, 0.4977, 0.6474], ["O", 0.9774, 0.2942, 0.7505], ["O", 0.6765, 0.0069, 0.6925], ["O", 0.1782, 0.1621, 0.9129], ["O", 0.1037, 0.8989, 0.847], ["O", 0.8216, 0.9746, 0.9057], ["Sc", 0.4658, 0.6154, 0.7345], ["Sc", 0.4966, 0.3346, 0.6726], ["O", 0.9935, 0.0023, 0.9591], ["Sc", 0.683, 0.5941, 0.8323], ["O", 0.3543, 0.0059, 0.7492], ["O", 0.1671, 0.8528, 0.6462], ["O", 0.0473, 0.5601, 0.8605], ["Sc", 0.9166, 0.8568, 0.8173], ["Sc", 0.7848, 0.1328, 0.8861], ["O", 0.9104, 0.6729, 0.8134], ["O", 0.8339, 0.6642, 0.6472], ["O", 0.9839, 0.1619, 0.6935], ["Sc", 0.5182, 0.2791, 0.7926], ["Zn", 0.9995, 0.1364, 0.9245], ["O", 0.2501, 0.4825, 0.8516], ["Zn", 0.836, 0.8229, 0.735], ["Sc", 0.1374, 0.4685, 0.7662], ["O", 0.1632, 0.6482, 0.915], ["Sc", 0.1596, 0.1676, 0.676], ["O", 0.6674, 0.3348, 0.6473], ["Sc", 0.1707, 0.6658, 0.7035], ["Sc", 0.0572, 0.4111, 0.8337], ["O", 0.6452, 0.9657, 0.8615], ["Sc", 0.1167, 0.7277, 0.8314], ["Sc", 0.4886, 0.6613, 0.937], ["O", 0.3302, 0.1692, 0.6483], ["O", 0.169, 0.3362, 0.961], ["Sc", 0.2676, 0.6422, 0.8785], ["O", 0.3435, 0.8421, 0.6938], ["O", 0.836, 0.8307, 0.6935], ["O", 0.3116, 0.2735, 0.847], ["O", 0.4856, 0.3445, 0.9064], ["O", 0.983, 0.4815, 0.647], ["O", 0.8788, 0.2776, 0.8551], ["O", 0.5014, 0.9985, 0.6464], ["Sc", 0.4978, 0.8294, 0.6718], ["O", 0.8353, 0.3262, 0.6954], ["O", 0.1664, 0.3271, 0.648], ["Sc", 0.6539, 0.7978, 0.8784], ["O", 0.501, 0.6643, 0.6929], ["O", 0.6894, 0.1622, 0.7459], ["O", 0.5376, 0.4554, 0.8051], ["O", 0.6957, 0.4342, 0.8521], ["O", 0.6434, 0.3333, 0.9577], ["O", 0.9999, 0.8331, 0.917], ["Sc", 0.3312, 0.9928, 0.6707], ["Sc", 0.328, 0.3884, 0.8088], ["O", 0.6683, 0.4998, 0.6941], ["O", 0.5187, 0.9216, 0.7989], ["Zn", 0.9796, 0.8473, 0.8784], ["O", 0.0495, 0.0525, 0.8083], ["O", 0.3202, 0.2148, 0.7928], ["O", 0.5362, 0.6018, 0.8587], ["O", 0.8326, 0.5065, 0.7554], ["O", 0.3364, 0.3282, 0.6968], ["O", 0.6534, 0.2106, 0.8954], ["Zn", 0.3334, 0.3066, 0.7395], ["Sc", 0.2387, 0.0876, 0.8278], ["O", 0.8272, 0.6615, 0.9594], ["Sc", 0.1678, 0.9812, 0.7396], ["Sc", 0.6659, 0.4989, 0.9313], ["Sc", 0.6436, 0.8576, 0.7785], ["O", 0.6682, 0.8302, 0.6468], ["O", 0.8284, 0.9901, 0.7563], ["Zn", 0.5232, 0.151, 0.7318], ["Sc", 0.999, 0.6639, 0.7738], ["Sc", 0.3419, 0.8332, 0.9339], ["O", 0.0058, 0.5056, 0.9611], ["Sc", 0.5163, 0.1635, 0.9313], ["O", 0.9591, 0.282, 0.9144], ["O", 0.6592, 0.6766, 0.9142], ["O", 0.5172, 0.3189, 0.7494], ["O", 0.0756, 0.5466, 0.801], ["O", 0.1703, 0.8312, 0.9595]]}, "definitions": "The barrier for holes is the channel's valence edge less the insulator's, and that for electrons is the insulator's conduction edge less the channel's. By our own rule, the glass's valence edge passes over one filled level for every 20 anions, which in oxides usually puts it 0.2 to 0.7 eV under the highest, and with nitrogen can put it further. Its conduction edge passes over up to as many empty levels that are spread over fewer than ten atoms.", "run_times": ["r²SCAN and HSE06 on the channel's crystal (4 atoms): 11 s on 16 vCPUs (Intel Xeon).", "melt, quench and vibrations of the glass with PET-MAD, 6 runs (108 atoms): 1,320 to 2,812 s each on 4 vCPUs (AMD EPYC, Intel Xeon).", "r²SCAN relaxation of the glass in the DFT code, 6 runs (108 atoms): 147 to 387 s each on 16 vCPUs (AMD EPYC, Intel Xeon).", "levels of the glass in the DFT code, once with HSE06 and twice with dielectric-dependent PBE0, 6 runs (108 atoms): 472 to 803 s each on 16 vCPUs (Intel Xeon).", "melt and quench of the insulator on the channel with PET-MAD, 10 runs (297 atoms): 1,403 to 1,915 s each on 16 vCPUs (AMD EPYC).", "r²SCAN relaxation of the stack in the DFT code, 10 runs (387 atoms): 379 to 889 s each on 16 vCPUs (Intel Xeon)."]}